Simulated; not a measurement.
{"series": "Lone atoms going under θ-CuAl₂(001)", "what_changes": "the guest", "about": "These values are gathered from the members' own records, and the series may have further members that aren't given here. A pair of members is compared in the methods that have both. The methods disagree on it if two put it in opposite orders, each by more than any stated margin, and it's otherwise too close to tell if one is within that margin. Signs are counted likewise. A percentage is null where the mean size is within the margin. Agreement between methods doesn't show that they're right.", "quantities": [{"quantity": "the shallow state's energy over that on the face, in eV", "methods_and_checks": ["Plane-wave PAW DFT in VASP 6.6.1, with its usual datasets at 450 eV. rev-vdW-DF2 made the structures, from the proposals of the learned potential PET-MAD. RPBE, BEEF-vdW and r²SCAN+rVV10 are single points on those, with all lengths scaled to each one's own lattice. The face is an ideal one, in a small cell with no other defect, and energies are electronic unless they say otherwise. The shallow zone is the first 2 to 3 Å under the face, and the deep one the next as many. The values are for one atom going under, while any others stay on the face. Our check against measurements, mostly quoted ones, had only lone atoms in pure metals, with no halogen and only two on a lattice site. It added the interstitials' zero-point energies. For the deepest H's energy against the enthalpy of solution in the bulk, in 14 cases (H), rev-vdW-DF2 was off by a mean 0.11 eV (24% of their mean size), and by 21% in the changes between them, which met our mark. The first figure is 42% in RPBE, 52% in BEEF-vdW and 23% in r²SCAN+rVV10. For the face's state against the deepest, beside the enthalpy of segregation, in 15 cases (C, S, Si and H), rev-vdW-DF2 was off by a mean 0.29 eV (23% of their mean size), and by 56% in the changes between them, which missed our mark. The first figure is 25% in RPBE, 25% in BEEF-vdW and 30% in r²SCAN+rVV10. Those on a lattice site were off by 0.70 eV (50%) and 0.75 eV (79%), against measurements that we had marked beforehand as weak. For the barriers against measured ones, most of which are of diffusion in the bulk and were set beside the inner hop's, in 15 cases (C, H, N and O), rev-vdW-DF2 was off by a mean 0.24 eV (18% of their mean size), and by 34% in the changes between them, which missed our mark. The first figure is 17% in RPBE, 19% in BEEF-vdW and 19% in r²SCAN+rVV10."], "members": [{"member": "H", "rev-vdW-DF2": 0.46, "RPBE": 0.56, "BEEF-vdW": 0.61, "r²SCAN+rVV10": 0.49}, {"member": "B", "rev-vdW-DF2": 0.4, "RPBE": 0.49, "BEEF-vdW": 0.42, "r²SCAN+rVV10": 0.52}, {"member": "C", "note": "The top before the shallow state has a minimum on its inner side that lies 0.15 eV under that side's state, so the barrier from there is that much higher. ", "rev-vdW-DF2": 0.46, "RPBE": 0.61, "BEEF-vdW": 0.59, "r²SCAN+rVV10": 0.62}, {"member": "N", "rev-vdW-DF2": 0.7, "RPBE": 0.92, "BEEF-vdW": 0.88, "r²SCAN+rVV10": 0.99}, {"member": "O", "rev-vdW-DF2": 0.71, "RPBE": 0.94, "BEEF-vdW": 0.88, "r²SCAN+rVV10": 0.91}, {"member": "F", "note": "The state on the face wasn't fully relaxed, and has a force of 0.05 eV/Å.", "rev-vdW-DF2": 1.39, "RPBE": 1.74, "BEEF-vdW": 1.64, "r²SCAN+rVV10": 1.49}], "agreement": {"margin": 0.05, "all methods": {"on_each_member's_sign": {"agree": 6, "disagree": 0}, "on_each_pair's_order": {"agree": 12, "disagree": 0, "too_close_to_tell": 3}}, "RPBE against rev-vdW-DF2": {"on_each_member's_sign": {"agree": 6, "disagree": 0}, "on_each_pair's_order": {"agree": 13, "disagree": 0, "too_close_to_tell": 2}, "mean_difference": 0.19, "mean_absolute_difference_as_percent_of_the_mean_size": 27.7, "mean_absolute_difference_in_changes_between_members_as_percent_of_their_mean_size": 29.6}, "BEEF-vdW against rev-vdW-DF2": {"on_each_member's_sign": {"agree": 6, "disagree": 0}, "on_each_pair's_order": {"agree": 13, "disagree": 0, "too_close_to_tell": 2}, "mean_difference": 0.15, "mean_absolute_difference_as_percent_of_the_mean_size": 21.8, "mean_absolute_difference_in_changes_between_members_as_percent_of_their_mean_size": 22.2}, "r²SCAN+rVV10 against rev-vdW-DF2": {"on_each_member's_sign": {"agree": 6, "disagree": 0}, "on_each_pair's_order": {"agree": 12, "disagree": 0, "too_close_to_tell": 3}, "mean_difference": 0.15, "mean_absolute_difference_as_percent_of_the_mean_size": 21.8, "mean_absolute_difference_in_changes_between_members_as_percent_of_their_mean_size": 27.6}}}, {"quantity": "the deep state's energy over that on the face, in eV", "methods_and_checks": ["Plane-wave PAW DFT in VASP 6.6.1, with its usual datasets at 450 eV. rev-vdW-DF2 made the structures, from the proposals of the learned potential PET-MAD. RPBE, BEEF-vdW and r²SCAN+rVV10 are single points on those, with all lengths scaled to each one's own lattice. The face is an ideal one, in a small cell with no other defect, and energies are electronic unless they say otherwise. The shallow zone is the first 2 to 3 Å under the face, and the deep one the next as many. The values are for one atom going under, while any others stay on the face. Our check against measurements, mostly quoted ones, had only lone atoms in pure metals, with no halogen and only two on a lattice site. It added the interstitials' zero-point energies. For the deepest H's energy against the enthalpy of solution in the bulk, in 14 cases (H), rev-vdW-DF2 was off by a mean 0.11 eV (24% of their mean size), and by 21% in the changes between them, which met our mark. The first figure is 42% in RPBE, 52% in BEEF-vdW and 23% in r²SCAN+rVV10. For the face's state against the deepest, beside the enthalpy of segregation, in 15 cases (C, S, Si and H), rev-vdW-DF2 was off by a mean 0.29 eV (23% of their mean size), and by 56% in the changes between them, which missed our mark. The first figure is 25% in RPBE, 25% in BEEF-vdW and 30% in r²SCAN+rVV10. Those on a lattice site were off by 0.70 eV (50%) and 0.75 eV (79%), against measurements that we had marked beforehand as weak. For the barriers against measured ones, most of which are of diffusion in the bulk and were set beside the inner hop's, in 15 cases (C, H, N and O), rev-vdW-DF2 was off by a mean 0.24 eV (18% of their mean size), and by 34% in the changes between them, which missed our mark. The first figure is 17% in RPBE, 19% in BEEF-vdW and 19% in r²SCAN+rVV10."], "members": [{"member": "H", "rev-vdW-DF2": 0.43, "RPBE": 0.52, "BEEF-vdW": 0.56, "r²SCAN+rVV10": 0.49}, {"member": "B", "rev-vdW-DF2": 0.19, "RPBE": 0.26, "BEEF-vdW": 0.2, "r²SCAN+rVV10": 0.23}, {"member": "C", "note": "The top before the shallow state has a minimum on its inner side that lies 0.15 eV under that side's state, so the barrier from there is that much higher. ", "rev-vdW-DF2": 0.38, "RPBE": 0.53, "BEEF-vdW": 0.52, "r²SCAN+rVV10": 0.5}, {"member": "N", "rev-vdW-DF2": 0.32, "RPBE": 0.54, "BEEF-vdW": 0.5, "r²SCAN+rVV10": 0.5}, {"member": "O", "rev-vdW-DF2": 0.69, "RPBE": 0.9, "BEEF-vdW": 0.83, "r²SCAN+rVV10": 0.83}, {"member": "F", "note": "The state on the face wasn't fully relaxed, and has a force of 0.05 eV/Å.", "rev-vdW-DF2": 1.26, "RPBE": 1.57, "BEEF-vdW": 1.49, "r²SCAN+rVV10": 1.34}, {"member": "Si", "note": "The deep state isn't the lowest that was found. A structure with one of the film's atoms moved by over 1.5 Å lies 0.75 eV lower, in rev-vdW-DF2 on the structures' mesh, and such structures weren't sought for themselves. The top before the deep state has a minimum on its inner side that lies 0.20 eV under that side's state, so the barrier from there is that much higher. The top before the deep state is mainly a motion of other atoms than the one that goes in, so its prefactors are rough.", "rev-vdW-DF2": 1.77, "RPBE": 1.75, "BEEF-vdW": 1.7, "r²SCAN+rVV10": 2.11}, {"member": "S", "note": "The top before the deep state is mainly a motion of other atoms than the one that goes in, so its prefactors are rough.", "rev-vdW-DF2": 3.0, "RPBE": 3.19, "BEEF-vdW": 3.14, "r²SCAN+rVV10": 3.52}, {"member": "Cl", "note": "The deep state isn't the lowest that was found. A structure with one of the film's atoms moved by over 1.5 Å lies 0.04 eV lower, in rev-vdW-DF2 on the structures' mesh, and such structures weren't sought for themselves.", "rev-vdW-DF2": 3.69, "RPBE": 4.02, "BEEF-vdW": 3.97, "r²SCAN+rVV10": 4.3}], "agreement": {"margin": 0.05, "all methods": {"on_each_member's_sign": {"agree": 9, "disagree": 0}, "on_each_pair's_order": {"agree": 33, "disagree": 0, "too_close_to_tell": 3}}, "RPBE against rev-vdW-DF2": {"on_each_member's_sign": {"agree": 9, "disagree": 0}, "on_each_pair's_order": {"agree": 33, "disagree": 0, "too_close_to_tell": 3}, "mean_difference": 0.172, "mean_absolute_difference_as_percent_of_the_mean_size": 13.6, "mean_absolute_difference_in_changes_between_members_as_percent_of_their_mean_size": 9.5}, "BEEF-vdW against rev-vdW-DF2": {"on_each_member's_sign": {"agree": 9, "disagree": 0}, "on_each_pair's_order": {"agree": 34, "disagree": 0, "too_close_to_tell": 2}, "mean_difference": 0.131, "mean_absolute_difference_as_percent_of_the_mean_size": 11.3, "mean_absolute_difference_in_changes_between_members_as_percent_of_their_mean_size": 8.4}, "r²SCAN+rVV10 against rev-vdW-DF2": {"on_each_member's_sign": {"agree": 9, "disagree": 0}, "on_each_pair's_order": {"agree": 33, "disagree": 0, "too_close_to_tell": 3}, "mean_difference": 0.232, "mean_absolute_difference_as_percent_of_the_mean_size": 17.8, "mean_absolute_difference_in_changes_between_members_as_percent_of_their_mean_size": 16.5}}}, {"quantity": "the barrier from the face to the shallow state, in eV", "methods_and_checks": ["Plane-wave PAW DFT in VASP 6.6.1, with its usual datasets at 450 eV. rev-vdW-DF2 made the structures, from the proposals of the learned potential PET-MAD. RPBE, BEEF-vdW and r²SCAN+rVV10 are single points on those, with all lengths scaled to each one's own lattice. The face is an ideal one, in a small cell with no other defect, and energies are electronic unless they say otherwise. The shallow zone is the first 2 to 3 Å under the face, and the deep one the next as many. The values are for one atom going under, while any others stay on the face. Our check against measurements, mostly quoted ones, had only lone atoms in pure metals, with no halogen and only two on a lattice site. It added the interstitials' zero-point energies. For the deepest H's energy against the enthalpy of solution in the bulk, in 14 cases (H), rev-vdW-DF2 was off by a mean 0.11 eV (24% of their mean size), and by 21% in the changes between them, which met our mark. The first figure is 42% in RPBE, 52% in BEEF-vdW and 23% in r²SCAN+rVV10. For the face's state against the deepest, beside the enthalpy of segregation, in 15 cases (C, S, Si and H), rev-vdW-DF2 was off by a mean 0.29 eV (23% of their mean size), and by 56% in the changes between them, which missed our mark. The first figure is 25% in RPBE, 25% in BEEF-vdW and 30% in r²SCAN+rVV10. Those on a lattice site were off by 0.70 eV (50%) and 0.75 eV (79%), against measurements that we had marked beforehand as weak. For the barriers against measured ones, most of which are of diffusion in the bulk and were set beside the inner hop's, in 15 cases (C, H, N and O), rev-vdW-DF2 was off by a mean 0.24 eV (18% of their mean size), and by 34% in the changes between them, which missed our mark. The first figure is 17% in RPBE, 19% in BEEF-vdW and 19% in r²SCAN+rVV10."], "members": [{"member": "H", "rev-vdW-DF2": 0.83, "RPBE": 0.93, "BEEF-vdW": 0.97, "r²SCAN+rVV10": 0.93}, {"member": "N", "rev-vdW-DF2": 1.47, "RPBE": 1.64, "BEEF-vdW": 1.58, "r²SCAN+rVV10": 1.72}, {"member": "O", "rev-vdW-DF2": 1.72, "RPBE": 1.85, "BEEF-vdW": 1.75, "r²SCAN+rVV10": 2.02}, {"member": "F", "note": "The state on the face wasn't fully relaxed, and has a force of 0.05 eV/Å.", "rev-vdW-DF2": 2.14, "RPBE": 2.4, "BEEF-vdW": 2.27, "r²SCAN+rVV10": 2.37}], "agreement": {"margin": 0.05, "all methods": {"on_each_member's_sign": {"agree": 4, "disagree": 0}, "on_each_pair's_order": {"agree": 6, "disagree": 0}}, "RPBE against rev-vdW-DF2": {"on_each_member's_sign": {"agree": 4, "disagree": 0}, "on_each_pair's_order": {"agree": 6, "disagree": 0}, "mean_difference": 0.165, "mean_absolute_difference_as_percent_of_the_mean_size": 10.7, "mean_absolute_difference_in_changes_between_members_as_percent_of_their_mean_size": 12.4}, "BEEF-vdW against rev-vdW-DF2": {"on_each_member's_sign": {"agree": 4, "disagree": 0}, "on_each_pair's_order": {"agree": 6, "disagree": 0}, "mean_difference": 0.103, "mean_absolute_difference_as_percent_of_the_mean_size": 6.7, "mean_absolute_difference_in_changes_between_members_as_percent_of_their_mean_size": 8.4}, "r²SCAN+rVV10 against rev-vdW-DF2": {"on_each_member's_sign": {"agree": 4, "disagree": 0}, "on_each_pair's_order": {"agree": 6, "disagree": 0}, "mean_difference": 0.22, "mean_absolute_difference_as_percent_of_the_mean_size": 14.3, "mean_absolute_difference_in_changes_between_members_as_percent_of_their_mean_size": 14.8}}}, {"quantity": "the barrier from the shallow state to the deep state, in eV", "methods_and_checks": ["Plane-wave PAW DFT in VASP 6.6.1, with its usual datasets at 450 eV. rev-vdW-DF2 made the structures, from the proposals of the learned potential PET-MAD. RPBE, BEEF-vdW and r²SCAN+rVV10 are single points on those, with all lengths scaled to each one's own lattice. The face is an ideal one, in a small cell with no other defect, and energies are electronic unless they say otherwise. The shallow zone is the first 2 to 3 Å under the face, and the deep one the next as many. The values are for one atom going under, while any others stay on the face. Our check against measurements, mostly quoted ones, had only lone atoms in pure metals, with no halogen and only two on a lattice site. It added the interstitials' zero-point energies. For the deepest H's energy against the enthalpy of solution in the bulk, in 14 cases (H), rev-vdW-DF2 was off by a mean 0.11 eV (24% of their mean size), and by 21% in the changes between them, which met our mark. The first figure is 42% in RPBE, 52% in BEEF-vdW and 23% in r²SCAN+rVV10. For the face's state against the deepest, beside the enthalpy of segregation, in 15 cases (C, S, Si and H), rev-vdW-DF2 was off by a mean 0.29 eV (23% of their mean size), and by 56% in the changes between them, which missed our mark. The first figure is 25% in RPBE, 25% in BEEF-vdW and 30% in r²SCAN+rVV10. Those on a lattice site were off by 0.70 eV (50%) and 0.75 eV (79%), against measurements that we had marked beforehand as weak. For the barriers against measured ones, most of which are of diffusion in the bulk and were set beside the inner hop's, in 15 cases (C, H, N and O), rev-vdW-DF2 was off by a mean 0.24 eV (18% of their mean size), and by 34% in the changes between them, which missed our mark. The first figure is 17% in RPBE, 19% in BEEF-vdW and 19% in r²SCAN+rVV10."], "members": [{"member": "H", "rev-vdW-DF2": 0.24, "RPBE": 0.25, "BEEF-vdW": 0.25, "r²SCAN+rVV10": 0.31}, {"member": "B", "rev-vdW-DF2": 0.35, "RPBE": 0.33, "BEEF-vdW": 0.34, "r²SCAN+rVV10": 0.38}, {"member": "C", "note": "The top before the shallow state has a minimum on its inner side that lies 0.15 eV under that side's state, so the barrier from there is that much higher. ", "rev-vdW-DF2": 0.48, "RPBE": 0.45, "BEEF-vdW": 0.45, "r²SCAN+rVV10": 0.55}, {"member": "N", "rev-vdW-DF2": 0.8, "RPBE": 0.77, "BEEF-vdW": 0.78, "r²SCAN+rVV10": 0.83}, {"member": "O", "rev-vdW-DF2": 1.13, "RPBE": 1.09, "BEEF-vdW": 1.09, "r²SCAN+rVV10": 1.28}, {"member": "F", "note": "The state on the face wasn't fully relaxed, and has a force of 0.05 eV/Å.", "rev-vdW-DF2": 0.53, "RPBE": 0.46, "BEEF-vdW": 0.48, "r²SCAN+rVV10": 0.53}], "agreement": {"margin": 0.05, "all methods": {"on_each_member's_sign": {"agree": 6, "disagree": 0}, "on_each_pair's_order": {"agree": 14, "disagree": 0, "too_close_to_tell": 1}}, "RPBE against rev-vdW-DF2": {"on_each_member's_sign": {"agree": 6, "disagree": 0}, "on_each_pair's_order": {"agree": 14, "disagree": 0, "too_close_to_tell": 1}, "mean_difference": -0.03, "mean_absolute_difference_as_percent_of_the_mean_size": 5.7, "mean_absolute_difference_in_changes_between_members_as_percent_of_their_mean_size": 7.9}, "BEEF-vdW against rev-vdW-DF2": {"on_each_member's_sign": {"agree": 6, "disagree": 0}, "on_each_pair's_order": {"agree": 14, "disagree": 0, "too_close_to_tell": 1}, "mean_difference": -0.0233, "mean_absolute_difference_as_percent_of_the_mean_size": 4.5, "mean_absolute_difference_in_changes_between_members_as_percent_of_their_mean_size": 6.8}, "r²SCAN+rVV10 against rev-vdW-DF2": {"on_each_member's_sign": {"agree": 6, "disagree": 0}, "on_each_pair's_order": {"agree": 14, "disagree": 0, "too_close_to_tell": 1}, "mean_difference": 0.0583, "mean_absolute_difference_as_percent_of_the_mean_size": 9.9, "mean_absolute_difference_in_changes_between_members_as_percent_of_their_mean_size": 15.6}}}, {"quantity": "the barrier from the face to the deep state, in eV", "methods_and_checks": ["Plane-wave PAW DFT in VASP 6.6.1, with its usual datasets at 450 eV. rev-vdW-DF2 made the structures, from the proposals of the learned potential PET-MAD. RPBE, BEEF-vdW and r²SCAN+rVV10 are single points on those, with all lengths scaled to each one's own lattice. The face is an ideal one, in a small cell with no other defect, and energies are electronic unless they say otherwise. The shallow zone is the first 2 to 3 Å under the face, and the deep one the next as many. The values are for one atom going under, while any others stay on the face. Our check against measurements, mostly quoted ones, had only lone atoms in pure metals, with no halogen and only two on a lattice site. It added the interstitials' zero-point energies. For the deepest H's energy against the enthalpy of solution in the bulk, in 14 cases (H), rev-vdW-DF2 was off by a mean 0.11 eV (24% of their mean size), and by 21% in the changes between them, which met our mark. The first figure is 42% in RPBE, 52% in BEEF-vdW and 23% in r²SCAN+rVV10. For the face's state against the deepest, beside the enthalpy of segregation, in 15 cases (C, S, Si and H), rev-vdW-DF2 was off by a mean 0.29 eV (23% of their mean size), and by 56% in the changes between them, which missed our mark. The first figure is 25% in RPBE, 25% in BEEF-vdW and 30% in r²SCAN+rVV10. Those on a lattice site were off by 0.70 eV (50%) and 0.75 eV (79%), against measurements that we had marked beforehand as weak. For the barriers against measured ones, most of which are of diffusion in the bulk and were set beside the inner hop's, in 15 cases (C, H, N and O), rev-vdW-DF2 was off by a mean 0.24 eV (18% of their mean size), and by 34% in the changes between them, which missed our mark. The first figure is 17% in RPBE, 19% in BEEF-vdW and 19% in r²SCAN+rVV10."], "members": [{"member": "Si", "note": "The deep state isn't the lowest that was found. A structure with one of the film's atoms moved by over 1.5 Å lies 0.75 eV lower, in rev-vdW-DF2 on the structures' mesh, and such structures weren't sought for themselves. The top before the deep state has a minimum on its inner side that lies 0.20 eV under that side's state, so the barrier from there is that much higher. The top before the deep state is mainly a motion of other atoms than the one that goes in, so its prefactors are rough.", "rev-vdW-DF2": 1.94, "RPBE": 1.93, "BEEF-vdW": 1.93, "r²SCAN+rVV10": 2.23}, {"member": "S", "note": "The top before the deep state is mainly a motion of other atoms than the one that goes in, so its prefactors are rough.", "rev-vdW-DF2": 3.56, "RPBE": 3.73, "BEEF-vdW": 3.67, "r²SCAN+rVV10": 4.16}], "agreement": {"margin": 0.05, "all methods": {"on_each_member's_sign": {"agree": 2, "disagree": 0}, "on_each_pair's_order": {"agree": 1, "disagree": 0}}, "RPBE against rev-vdW-DF2": {"on_each_member's_sign": {"agree": 2, "disagree": 0}, "on_each_pair's_order": {"agree": 1, "disagree": 0}, "mean_difference": 0.08, "mean_absolute_difference_as_percent_of_the_mean_size": 3.3, "mean_absolute_difference_in_changes_between_members_as_percent_of_their_mean_size": 11.1}, "BEEF-vdW against rev-vdW-DF2": {"on_each_member's_sign": {"agree": 2, "disagree": 0}, "on_each_pair's_order": {"agree": 1, "disagree": 0}, "mean_difference": 0.05, "mean_absolute_difference_as_percent_of_the_mean_size": 2.2, "mean_absolute_difference_in_changes_between_members_as_percent_of_their_mean_size": 7.4}, "r²SCAN+rVV10 against rev-vdW-DF2": {"on_each_member's_sign": {"agree": 2, "disagree": 0}, "on_each_pair's_order": {"agree": 1, "disagree": 0}, "mean_difference": 0.445, "mean_absolute_difference_as_percent_of_the_mean_size": 16.2, "mean_absolute_difference_in_changes_between_members_as_percent_of_their_mean_size": 19.1}}}]}